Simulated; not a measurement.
{"formula": "NbSbO4", "space_group": "P-1", "property": "Bader charges", "method": {"name": "r²SCAN, with Bader's analysis of the density", "program": "our DFT code", "known_error": "In our tests on over 100 crystals, our DFT code's and VASP's mean charges of an element differed by 0.01 e in the median, and by about 0.3 e at most, in perchlorates, where our DFT code's match a calculation with all the electrons."}, "notes": ["Sites are numbered by element in the order of the structure's list, and are given only where an element's atoms differ by 0.05 e or more.", "A Bader charge is not an oxidation state: in a salt it's usually smaller, and in an alloy it also counts how the atoms share the space.", "Our own script averages the atoms' charges, and gives any maximum of the density on a bond between two like atoms of a non-metal or metalloid to those atoms.", "The values leave out spin–orbit coupling.", "The remaining notes are on the crystal's structure and ground state.", "The gap in r²SCAN is typically 20 to 30% too narrow, by our tests."], "structure": {"cell": {"a": 5.472, "b": 7.614, "c": 8.249, "alpha": 102.81, "beta": 90.43, "gamma": 93.5}, "sites": [["Nb", "2i", 0.2205, 0.3424, 0.1753], ["Nb", "2i", 0.2418, 0.327, 0.6759], ["Sb", "2i", 0.2415, 0.8866, 0.1545], ["Sb", "2i", 0.2761, 0.8449, 0.6507], ["O", "2i", 0.0024, 0.9043, 0.8165], ["O", "2i", 0.0516, 0.8338, 0.3464], ["O", "2i", 0.081, 0.5526, 0.7459], ["O", "2i", 0.185, 0.3136, 0.9535], ["O", "2i", 0.2689, 0.3267, 0.4593], ["O", "2i", 0.4391, 0.545, 0.2317], ["O", "2i", 0.4355, 0.099, 0.6802], ["O", "2i", 0.4622, 0.1485, 0.1704]], "relaxed_in": "r²SCAN", "starting_structure": "a guess, made by putting other elements into another crystal's structure, and relaxing or resizing it with learned potentials"}, "values": {"mean_charges_e": {"Nb": 2.84, "Sb": 2.03, "O": -1.22}, "charges_of_unlike_sites_e": {"O1": -1.29, "O2": -1.23, "O3": -1.21, "O4": -1.14, "O5": -1.13, "O6": -1.18, "O7": -1.29, "O8": -1.28}, "mean_basin_volumes_Å3": {"Nb": 9.5, "Sb": 18.1, "O": 14.0}}, "ground_state": {"method": "r²SCAN", "program": "our DFT code", "energy_above_hull_meV_per_atom": 42, "magnetic_order": "none"}, "notes_on_the_results": {"notes": ["The remaining notes are on the crystal's structure and ground state.", "The crystal lies 42 meV per atom above another structure of this formula, a measured one (COD 1530606) in space group Pna2_1."]}, "run_times": {"this_property": ["Our DFT code, r²SCAN single point with Bader charges (24 atoms, 120 k-points): 21 s on 16 vCPUs (AMD EPYC)."]}}